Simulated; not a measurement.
{"material": "amorphous Al₀.₆Er₀.₄O₁.₅ on Si", "family": "amorphous insulators on silicon, germanium and other cubic channels", "design": {"channel": "Si", "host": "Al", "guest": "Er", "share": 0.4, "nitrogen": 0}, "what": "one periodic stack of amorphous Al₀.₆Er₀.₄O₁.₅ and Si(001), with two interfaces", "formula": "Al30Er20O91Si88", "method": "A stack is periodic, with two abrupt interfaces on Si(001), and has no native oxide, interlayer, hydrogen or fixed charge. The insulator has just enough extra anions to take the electrons of the faces' cut bonds. The insulator was melted and quenched between the faces by the learned potential PET-MAD, with every mass set to 25 u, under restraints that keep the channel whole, its back bonds free of anions, the anions apart and the film unpolarised. Then r²SCAN relaxed it for up to about eight steps at one k-point, with the channel's inner planes held, and lined up the two sides by the potentials at their atoms. The insulator's edges are medians over 6 cells of the glass alone, which PET-MAD quenched and r²SCAN relaxed. They are from PBE0 with 1/ε∞ of exact exchange, in one snapshot of PET-MAD's zero-point and 300 K vibrations. The channel's edges are HSE06's at r²SCAN's lattice, with the valence edge raised as spin–orbit coupling raises r²SCAN's. The code is our DFT code, but for the channel's lattice and spin–orbit shift and the glass's ε∞, which are VASP's.", "check_against_measurements": {"summary": "This method failed its check, against internal photoemission from one group on 12 channels and photoemission from seven groups on silicon. Between channels, a change in the insulator's conduction edge over the channel's valence edge was 0.68 eV off (root mean square), where 0.5 was allowed and predicting no change gives 0.70. A change of insulator was 0.69 eV off for electrons, against 0.64, and 0.87 for holes, against 0.92. Without silica, both were about twice as far off as predicting no change. Against internal photoemission, the conduction edges of insulators other than silica lay 0.5 eV too low on silicon, on average, and 0.5 eV too high on germanium. Barriers for holes were 0.7 eV too high on average, and Al₂O₃'s and HfO₂'s on silicon 0.9 to 2.3 eV too high. Nine of the alloy channels weren't compared, SiGe among them. The channel's gap, which the barrier for electrons subtracts, is unchecked, as are the density, the permittivity and the bonds.", "properties": {}}, "known_limit": "Where our DFT code holds a lanthanide's 4f shell in the core, it uses pslibrary's PAW files with an added f projector. That projector was set by agreement with VASP, so a repeat in VASP isn't wholly independent.", "caveats": ["The potential feels no long-range field, and it sets where the ions near the interface end up, and so the interface's dipole. Melting eight pairs again in r²SCAN moved their mean barriers by up to 0.7 eV, and the standard errors leave that out.", "A stack has a gap if r²SCAN gives it over 0.3 eV at its one k-point. The others are averaged in, and the mean is unsound if they are the majority.", "The learned potential treated Er as Y. DFT has Er with its 4f shell in the core, so the edges leave out any 4f levels.", "By our own rule, a cell is partly crystallised if its cations' strongest Bragg peak is over half a perfect crystal's. Glassy ones have 0.15 to 0.4 of it, and some lie between.", "The hybrid's gaps of these glasses can miss those of real films by about 2 eV either way. Silica's is 9.9 eV against a measured 8.9 (Afanas'ev and Stesmans, 2000)."], "why_null": "On silicon, melts by this potential put the conduction edges of Al₂O₃, AlN and ZrO₂ 0.9 to 1.7 eV below those from internal photoemission, so such melts' barriers are left null where the cations are mostly Al or mostly Zr.", "against_photoemission": "This very pair wasn't compared. In the check's Al₂O₃ on Si, the insulator's conduction edge over the channel's valence edge is 1.37 eV below the median of 4 series of measurements (whose values span 0.6 eV), and the barrier for holes is 1.87 eV above the median of 6 series of measurements (whose values span 1.0 eV). This design may miss by another amount.", "this_stack": {"electron_barrier_ev": null, "hole_barrier_ev": null, "r2scan_gap_at_one_k_point_ev": 1.19}, "mean_of_all_stacks": {"electron_barrier_ev": null, "hole_barrier_ev": null, "percent_with_a_gap": 90.0}, "partly_crystallised": false, "strongest_bragg_peak_of_the_cations": 0.168, "mean_atom_of_the_channel_faces": {"bonds_to_insulator_anions": 2.0, "bonds_to_insulator_cations": 0.0, "bonds_along_the_face": 0.0, "share_with_under_four_bonds": 0.0}, "largest_force_left_ev_angstrom": 0.121, "quench_ps": 13.8, "structure_from_learned_potential": {"lattice_angstrom": [[10.88, 0.0, 0.0], [0.0, 10.88, 0.0], [0.0, 0.0, 31.789]], "sites_fractional": [["Si", 0.0224, 0.0244, 0.4307], ["Si", 0.2303, 0.2299, 0.4248], ["Si", 0.011, 0.5169, 0.4233], ["Si", 0.2185, 0.7227, 0.4246], ["Si", 0.5243, 0.0186, 0.429], ["Si", 0.7326, 0.2245, 0.4344], ["Si", 0.515, 0.5273, 0.4306], ["Si", 0.7335, 0.7254, 0.434], ["Si", 0.1245, 0.3745, 0.3833], ["Si", 0.381, 0.1251, 0.3856], ["Si", 0.1195, 0.8771, 0.3863], ["Si", 0.3746, 0.6261, 0.385], ["Si", 0.6256, 0.3751, 0.3913], ["Si", 0.8768, 0.1276, 0.3877], ["Si", 0.6323, 0.8736, 0.3885], ["Si", 0.8699, 0.6291, 0.3848], ["Si", 0.9967, 0.2502, 0.3421], ["Si", 0.252, 0.9988, 0.3435], ["Si", 0.997, 0.7522, 0.3424], ["Si", 0.2522, 0.4994, 0.3418], ["Si", 0.5028, 0.2544, 0.3439], ["Si", 0.7533, 0.9993, 0.344], ["Si", 0.5019, 0.7546, 0.3436], ["Si", 0.748, 0.4966, 0.344], ["Si", 0.125, 0.125, 0.2995], ["Si", 0.375, 0.375, 0.2995], ["Si", 0.125, 0.625, 0.2995], ["Si", 0.375, 0.875, 0.2995], ["Si", 0.625, 0.125, 0.2995], ["Si", 0.875, 0.375, 0.2995], ["Si", 0.625, 0.625, 0.2995], ["Si", 0.875, 0.875, 0.2995], ["Si", 0.0, 0.0, 0.2567], ["Si", 0.25, 0.25, 0.2567], ["Si", 0.0, 0.5, 0.2567], ["Si", 0.25, 0.75, 0.2567], ["Si", 0.5, 0.0, 0.2567], ["Si", 0.75, 0.25, 0.2567], ["Si", 0.5, 0.5, 0.2567], ["Si", 0.75, 0.75, 0.2567], ["Si", 0.125, 0.375, 0.2139], ["Si", 0.375, 0.125, 0.2139], ["Si", 0.125, 0.875, 0.2139], ["Si", 0.375, 0.625, 0.2139], ["Si", 0.625, 0.375, 0.2139], ["Si", 0.875, 0.125, 0.2139], ["Si", 0.625, 0.875, 0.2139], ["Si", 0.875, 0.625, 0.2139], ["Si", 0.0, 0.25, 0.1711], ["Si", 0.25, 0.0, 0.1711], ["Si", 0.0, 0.75, 0.1711], ["Si", 0.25, 0.5, 0.1711], ["Si", 0.5, 0.25, 0.1711], ["Si", 0.75, 0.0, 0.1711], ["Si", 0.5, 0.75, 0.1711], ["Si", 0.75, 0.5, 0.1711], ["Si", 0.125, 0.125, 0.1283], ["Si", 0.375, 0.375, 0.1283], ["Si", 0.125, 0.625, 0.1283], ["Si", 0.375, 0.875, 0.1283], ["Si", 0.625, 0.125, 0.1283], ["Si", 0.875, 0.375, 0.1283], ["Si", 0.625, 0.625, 0.1283], ["Si", 0.875, 0.875, 0.1283], ["Si", 0.0039, 0.9998, 0.0853], ["Si", 0.2501, 0.2452, 0.0864], ["Si", 0.0012, 0.5009, 0.0854], ["Si", 0.2534, 0.7425, 0.0847], ["Si", 0.5099, 0.9949, 0.0856], ["Si", 0.7451, 0.2522, 0.0849], ["Si", 0.5008, 0.5017, 0.0838], ["Si", 0.7488, 0.7511, 0.0845], ["Si", 0.1225, 0.3676, 0.0441], ["Si", 0.3812, 0.1191, 0.0461], ["Si", 0.1298, 0.8696, 0.0434], ["Si", 0.3775, 0.6217, 0.0381], ["Si", 0.6263, 0.3809, 0.0392], ["Si", 0.8718, 0.1245, 0.0446], ["Si", 0.6337, 0.8779, 0.0381], ["Si", 0.8792, 0.6308, 0.0426], ["Si", 0.9671, 0.272, 0.003], ["Si", 0.2841, 0.9689, 0.0049], ["Si", 0.9846, 0.7736, 0.9991], ["Si", 0.2628, 0.4666, 0.0008], ["Si", 0.4781, 0.262, 0.0025], ["Si", 0.7833, 0.9898, 0.9948], ["Si", 0.4918, 0.7674, 0.9959], ["Si", 0.7773, 0.4932, 0.998], ["O", 0.2267, 0.7351, 0.5543], ["Al", 0.9459, 0.7857, 0.8306], ["O", 0.599, 0.741, 0.8034], ["O", 0.7448, 0.0396, 0.862], ["Al", 0.8577, 0.7421, 0.5287], ["O", 0.8859, 0.8812, 0.9854], ["Al", 0.2209, 0.7357, 0.8489], ["O", 0.8144, 0.4599, 0.7001], ["O", 0.5147, 0.8657, 0.7078], ["Er", 0.4324, 0.9191, 0.6393], ["O", 0.8738, 0.3818, 0.9869], ["Al", 0.1679, 0.3437, 0.7313], ["O", 0.3645, 0.3241, 0.5426], ["O", 0.4727, 0.8314, 0.5735], ["O", 0.1829, 0.3237, 0.5968], ["O", 0.7471, 0.6492, 0.5616], ["Al", 0.328, 0.4173, 0.4991], ["O", 0.1545, 0.1936, 0.7481], ["O", 0.8509, 0.7371, 0.8719], ["Al", 0.1881, 0.0654, 0.7145], ["O", 0.2281, 0.6475, 0.8953], ["Al", 0.9492, 0.5279, 0.7238], ["Er", 0.7245, 0.6141, 0.7742], ["O", 0.3662, 0.548, 0.5955], ["O", 0.4462, 0.4909, 0.474], ["Al", 0.3434, 0.3842, 0.5925], ["Al", 0.9083, 0.3543, 0.5008], ["Al", 0.6088, 0.7418, 0.6834], ["O", 0.514, 0.974, 0.7862], ["Er", 0.5587, 0.6665, 0.5933], ["O", 0.2376, 0.0007, 0.5379], ["O", 0.3879, 0.8739, 0.9857], ["Er", 0.9941, 0.1042, 0.7791], ["Er", 0.3894, 0.3107, 0.9111], ["O", 0.8157, 0.0091, 0.7613], ["Al", 0.4295, 0.2631, 0.6818], ["O", 0.6491, 0.4039, 0.7935], ["Er", 0.8876, 0.0867, 0.5278], ["O", 0.4633, 0.9576, 0.4693], ["O", 0.0637, 0.974, 0.7316], ["O", 0.9114, 0.525, 0.777], ["Al", 0.8315, 0.5999, 0.8987], ["O", 0.2015, 0.5069, 0.5171], ["O", 0.2056, 0.2353, 0.9129], ["O", 0.6016, 0.5754, 0.6614], ["O", 0.1751, 0.4402, 0.7758], ["Er", 0.7965, 0.9307, 0.618], ["O", 0.2239, 0.034, 0.9651], ["O", 0.4331, 0.3439, 0.6349], ["Er", 0.366, 0.8704, 0.5181], ["Er", 0.0792, 0.5006, 0.5767], ["Al", 0.4933, 0.0233, 0.7287], ["O", 0.7224, 0.4048, 0.6134], ["O", 0.3266, 0.0118, 0.7401], ["O", 0.4369, 0.2665, 0.778], ["O", 0.7437, 0.558, 0.9511], ["O", 0.5142, 0.2093, 0.9562], ["Er", 0.3648, 0.1027, 0.8079], ["Al", 0.8108, 0.5166, 0.5855], ["O", 0.4338, 0.1509, 0.8706], ["Al", 0.1044, 0.5934, 0.9275], ["O", 0.1895, 0.4925, 0.958], ["Er", 0.4043, 0.5301, 0.6766], ["O", 0.8821, 0.8891, 0.5539], ["O", 0.2547, 0.7559, 0.4737], ["O", 0.2704, 0.2911, 0.4699], ["O", 0.0065, 0.6719, 0.5301], ["Al", 0.0104, 0.6779, 0.6483], ["O", 0.4456, 0.5178, 0.92], ["O", 0.7988, 0.9994, 0.6802], ["O", 0.1545, 0.6247, 0.6297], ["O", 0.9964, 0.9408, 0.8265], ["O", 0.7503, 0.0622, 0.9515], ["O", 0.6207, 0.6277, 0.4433], ["Er", 0.7057, 0.9191, 0.8087], ["O", 0.8943, 0.4271, 0.5501], ["O", 0.7303, 0.7225, 0.7172], ["O", 0.1388, 0.1188, 0.4416], ["O", 0.6802, 0.2801, 0.8822], ["O", 0.2492, 0.8928, 0.8468], ["O", 0.1772, 0.1318, 0.6641], ["O", 0.7744, 0.122, 0.5872], ["Al", 0.6783, 0.4235, 0.6706], ["O", 0.0371, 0.7074, 0.9577], ["Al", 0.15, 0.2681, 0.8628], ["O", 0.8499, 0.7755, 0.7868], ["O", 0.0793, 0.6941, 0.8277], ["Al", 0.0935, 0.2004, 0.6242], ["O", 0.9927, 0.2877, 0.8513], ["O", 0.2331, 0.4134, 0.8595], ["O", 0.979, 0.5312, 0.8971], ["O", 0.4578, 0.1039, 0.6785], ["O", 0.683, 0.5431, 0.8773], ["O", 0.9415, 0.4573, 0.4624], ["O", 0.1732, 0.1312, 0.8319], ["Al", 0.5906, 0.5848, 0.9256], ["Er", 0.0412, 0.4907, 0.826], ["Er", 0.4342, 0.7799, 0.7742], ["O", 0.0447, 0.0434, 0.9001], ["O", 0.3118, 0.3602, 0.7065], ["Er", 0.1968, 0.1886, 0.5309], ["O", 0.5548, 0.7207, 0.9525], ["O", 0.9965, 0.2022, 0.9586], ["O", 0.6202, 0.1431, 0.7394], ["O", 0.1128, 0.6196, 0.443], ["Er", 0.9013, 0.8549, 0.72], ["O", 0.637, 0.8167, 0.6347], ["O", 0.0139, 0.2408, 0.514], ["Al", 0.1225, 0.9902, 0.8556], ["O", 0.5535, 0.3654, 0.7061], ["O", 0.7896, 0.2536, 0.482], ["O", 0.0523, 0.0984, 0.5824], ["O", 0.2492, 0.8662, 0.6234], ["Er", 0.5974, 0.1004, 0.9034], ["O", 0.966, 0.8299, 0.6372], ["O", 0.7929, 0.7588, 0.4788], ["Al", 0.3485, 0.5425, 0.874], ["Al", 0.1567, 0.6621, 0.5075], ["Al", 0.6257, 0.4031, 0.8505], ["Al", 0.5844, 0.2936, 0.7574], ["Er", 0.3702, 0.4589, 0.786], ["O", 0.7437, 0.2523, 0.6719], ["O", 0.9938, 0.6673, 0.7029], ["O", 0.8886, 0.217, 0.7335], ["Er", 0.1008, 0.9001, 0.5808], ["O", 0.9634, 0.9864, 0.4748], ["O", 0.4347, 0.602, 0.7406], ["O", 0.3659, 0.3586, 0.9869], ["O", 0.9272, 0.5691, 0.6185], ["O", 0.4633, 0.4308, 0.8498], ["Er", 0.8711, 0.1659, 0.8947], ["O", 0.4125, 0.7154, 0.6476], ["O", 0.6284, 0.1196, 0.4446], ["O", 0.9504, 0.2733, 0.6371], ["Al", 0.769, 0.1137, 0.7178], ["Al", 0.2833, 0.7045, 0.6082], ["Al", 0.7933, 0.2504, 0.6186], ["O", 0.3426, 0.6447, 0.8266], ["Al", 0.1241, 0.1224, 0.939], ["Al", 0.9023, 0.3156, 0.6905], ["O", 0.0397, 0.4029, 0.7046]]}, "structure_after_r2scan": {"lattice_angstrom": [[10.88, 0.0, 0.0], [0.0, 10.88, 0.0], [0.0, 0.0, 31.789]], "sites_fractional": [["Si", 0.0195, 0.0233, 0.43], ["Si", 0.2277, 0.2293, 0.4247], ["Si", 0.0122, 0.5165, 0.4234], ["Si", 0.2198, 0.723, 0.4247], ["Si", 0.5224, 0.018, 0.4295], ["Si", 0.7325, 0.2222, 0.434], ["Si", 0.5145, 0.5258, 0.43], ["Si", 0.7327, 0.7233, 0.4337], ["Si", 0.1246, 0.375, 0.3834], ["Si", 0.3798, 0.1249, 0.3863], ["Si", 0.1193, 0.8764, 0.3865], ["Si", 0.3748, 0.6258, 0.3849], ["Si", 0.6261, 0.3742, 0.3915], ["Si", 0.8752, 0.1265, 0.3872], ["Si", 0.6312, 0.873, 0.3893], ["Si", 0.87, 0.6281, 0.3851], ["Si", 0.9966, 0.2498, 0.3421], ["Si", 0.2515, 0.999, 0.3434], ["Si", 0.9971, 0.7513, 0.3423], ["Si", 0.2519, 0.4994, 0.3416], ["Si", 0.5024, 0.2533, 0.3439], ["Si", 0.7517, 0.9982, 0.3437], ["Si", 0.5023, 0.7545, 0.3434], ["Si", 0.748, 0.4962, 0.3438], ["Si", 0.125, 0.125, 0.2995], ["Si", 0.375, 0.375, 0.2995], ["Si", 0.125, 0.625, 0.2995], ["Si", 0.375, 0.875, 0.2995], ["Si", 0.625, 0.125, 0.2995], ["Si", 0.875, 0.375, 0.2995], ["Si", 0.625, 0.625, 0.2995], ["Si", 0.875, 0.875, 0.2995], ["Si", 0.0, 0.0, 0.2567], ["Si", 0.25, 0.25, 0.2567], ["Si", 0.0, 0.5, 0.2567], ["Si", 0.25, 0.75, 0.2567], ["Si", 0.5, 0.0, 0.2567], ["Si", 0.75, 0.25, 0.2567], ["Si", 0.5, 0.5, 0.2567], ["Si", 0.75, 0.75, 0.2567], ["Si", 0.125, 0.375, 0.2139], ["Si", 0.375, 0.125, 0.2139], ["Si", 0.125, 0.875, 0.2139], ["Si", 0.375, 0.625, 0.2139], ["Si", 0.625, 0.375, 0.2139], ["Si", 0.875, 0.125, 0.2139], ["Si", 0.625, 0.875, 0.2139], ["Si", 0.875, 0.625, 0.2139], ["Si", 0.0, 0.25, 0.1711], ["Si", 0.25, 0.0, 0.1711], ["Si", 0.0, 0.75, 0.1711], ["Si", 0.25, 0.5, 0.1711], ["Si", 0.5, 0.25, 0.1711], ["Si", 0.75, 0.0, 0.1711], ["Si", 0.5, 0.75, 0.1711], ["Si", 0.75, 0.5, 0.1711], ["Si", 0.125, 0.125, 0.1283], ["Si", 0.375, 0.375, 0.1283], ["Si", 0.125, 0.625, 0.1283], ["Si", 0.375, 0.875, 0.1283], ["Si", 0.625, 0.125, 0.1283], ["Si", 0.875, 0.375, 0.1283], ["Si", 0.625, 0.625, 0.1283], ["Si", 0.875, 0.875, 0.1283], ["Si", 0.0019, 0.0014, 0.085], ["Si", 0.2493, 0.2461, 0.0861], ["Si", 0.9999, 0.5019, 0.085], ["Si", 0.2511, 0.7443, 0.0845], ["Si", 0.5085, 0.9964, 0.0851], ["Si", 0.7447, 0.253, 0.0844], ["Si", 0.499, 0.5028, 0.0836], ["Si", 0.7472, 0.7531, 0.0839], ["Si", 0.1209, 0.3681, 0.0434], ["Si", 0.3801, 0.1208, 0.0451], ["Si", 0.1267, 0.8711, 0.0427], ["Si", 0.374, 0.6223, 0.0377], ["Si", 0.6239, 0.3821, 0.0383], ["Si", 0.8704, 0.126, 0.0432], ["Si", 0.631, 0.8797, 0.0369], ["Si", 0.8781, 0.6333, 0.0418], ["Si", 0.965, 0.2746, 0.0016], ["Si", 0.2805, 0.9715, 0.0044], ["Si", 0.9815, 0.776, 0.9976], ["Si", 0.2599, 0.4678, 0.0], ["Si", 0.4758, 0.2646, 0.001], ["Si", 0.7811, 0.9928, 0.9931], ["Si", 0.4862, 0.769, 0.9957], ["Si", 0.7753, 0.4951, 0.9978], ["O", 0.2271, 0.7375, 0.5537], ["Al", 0.9434, 0.7855, 0.8294], ["O", 0.5992, 0.7421, 0.8032], ["O", 0.7435, 0.0423, 0.8597], ["Al", 0.8584, 0.7404, 0.5285], ["O", 0.8842, 0.8847, 0.9832], ["Al", 0.2172, 0.7341, 0.8468], ["O", 0.8107, 0.4558, 0.6995], ["O", 0.5091, 0.8637, 0.7077], ["Er", 0.4298, 0.9132, 0.6395], ["O", 0.8726, 0.3855, 0.9856], ["Al", 0.1641, 0.3459, 0.731], ["O", 0.3624, 0.3214, 0.5425], ["O", 0.4659, 0.826, 0.5747], ["O", 0.1791, 0.3244, 0.5958], ["O", 0.7451, 0.6483, 0.5623], ["Al", 0.3263, 0.4144, 0.4988], ["O", 0.1438, 0.1964, 0.7475], ["O", 0.8477, 0.7351, 0.87], ["Al", 0.183, 0.0685, 0.7146], ["O", 0.2223, 0.6428, 0.8924], ["Al", 0.9439, 0.5281, 0.7229], ["Er", 0.7238, 0.6173, 0.7745], ["O", 0.3707, 0.549, 0.5954], ["O", 0.4432, 0.4872, 0.4728], ["Al", 0.3408, 0.3856, 0.5916], ["Al", 0.9103, 0.3505, 0.5004], ["Al", 0.6037, 0.7395, 0.6833], ["O", 0.5102, 0.9705, 0.7857], ["Er", 0.5587, 0.6667, 0.5941], ["O", 0.2364, 0.9997, 0.5377], ["O", 0.3819, 0.8747, 0.9845], ["Er", 0.9884, 0.1024, 0.7779], ["Er", 0.3855, 0.311, 0.9103], ["O", 0.8115, 0.0069, 0.7603], ["Al", 0.4226, 0.2596, 0.6811], ["O", 0.6475, 0.4047, 0.7918], ["Er", 0.8919, 0.0839, 0.5278], ["O", 0.4629, 0.9586, 0.4709], ["O", 0.0581, 0.9744, 0.731], ["O", 0.9083, 0.5272, 0.7766], ["Al", 0.8278, 0.5997, 0.898], ["O", 0.2028, 0.5069, 0.5184], ["O", 0.2051, 0.236, 0.9107], ["O", 0.6005, 0.5717, 0.6602], ["O", 0.173, 0.4444, 0.7749], ["Er", 0.7982, 0.9254, 0.6172], ["O", 0.2173, 0.0381, 0.9652], ["O", 0.4265, 0.3431, 0.6348], ["Er", 0.3639, 0.8704, 0.5184], ["Er", 0.0748, 0.4992, 0.5752], ["Al", 0.4875, 0.0217, 0.7282], ["O", 0.7227, 0.3996, 0.613], ["O", 0.3222, 0.0192, 0.7404], ["O", 0.4343, 0.2658, 0.7775], ["O", 0.7398, 0.5585, 0.9502], ["O", 0.5122, 0.2148, 0.9538], ["Er", 0.3672, 0.1022, 0.8081], ["Al", 0.8094, 0.5134, 0.5851], ["O", 0.4357, 0.1554, 0.8693], ["Al", 0.0995, 0.5937, 0.9263], ["O", 0.1853, 0.4954, 0.9574], ["Er", 0.4076, 0.5267, 0.6761], ["O", 0.8841, 0.8874, 0.5537], ["O", 0.2558, 0.7574, 0.474], ["O", 0.2652, 0.2879, 0.4706], ["O", 0.0071, 0.6695, 0.5306], ["Al", 0.0095, 0.6763, 0.6469], ["O", 0.4417, 0.5155, 0.9177], ["O", 0.799, 0.9934, 0.6795], ["O", 0.1527, 0.6225, 0.6272], ["O", 0.9944, 0.941, 0.825], ["O", 0.7499, 0.0652, 0.949], ["O", 0.6197, 0.6261, 0.4439], ["Er", 0.7029, 0.9205, 0.8079], ["O", 0.8947, 0.4252, 0.5497], ["O", 0.7249, 0.7202, 0.7175], ["O", 0.134, 0.1197, 0.4405], ["O", 0.6836, 0.283, 0.8799], ["O", 0.2459, 0.8908, 0.8456], ["O", 0.1778, 0.1351, 0.6641], ["O", 0.7791, 0.1151, 0.5872], ["Al", 0.6762, 0.4186, 0.6697], ["O", 0.0311, 0.71, 0.9554], ["Al", 0.1487, 0.2664, 0.8604], ["O", 0.846, 0.7777, 0.7857], ["O", 0.0758, 0.6925, 0.8251], ["Al", 0.0931, 0.2001, 0.6236], ["O", 0.9915, 0.2852, 0.848], ["O", 0.231, 0.4121, 0.8566], ["O", 0.9753, 0.5306, 0.895], ["O", 0.455, 0.1003, 0.6772], ["O", 0.6784, 0.544, 0.8765], ["O", 0.9463, 0.4564, 0.4633], ["O", 0.1761, 0.1299, 0.8299], ["Al", 0.5856, 0.585, 0.9251], ["Er", 0.039, 0.4904, 0.8249], ["Er", 0.4356, 0.7752, 0.7744], ["O", 0.0432, 0.0491, 0.8976], ["O", 0.3097, 0.3616, 0.707], ["Er", 0.197, 0.1876, 0.5312], ["O", 0.547, 0.7192, 0.952], ["O", 0.9928, 0.2072, 0.9561], ["O", 0.6163, 0.1407, 0.7387], ["O", 0.114, 0.62, 0.4435], ["Er", 0.897, 0.854, 0.7201], ["O", 0.6366, 0.8145, 0.6347], ["O", 0.0155, 0.2379, 0.5151], ["Al", 0.1217, 0.9909, 0.8538], ["O", 0.5504, 0.3627, 0.7048], ["O", 0.7929, 0.2495, 0.4814], ["O", 0.055, 0.0947, 0.5825], ["O", 0.2488, 0.8632, 0.6235], ["Er", 0.6008, 0.1114, 0.9016], ["O", 0.967, 0.8286, 0.6351], ["O", 0.7924, 0.7565, 0.4789], ["Al", 0.3449, 0.5406, 0.8718], ["Al", 0.1574, 0.6614, 0.5073], ["Al", 0.623, 0.4054, 0.8488], ["Al", 0.5817, 0.2927, 0.7564], ["Er", 0.3676, 0.458, 0.7845], ["O", 0.7414, 0.2465, 0.6713], ["O", 0.9878, 0.6681, 0.7016], ["O", 0.8848, 0.2131, 0.7327], ["Er", 0.1031, 0.8981, 0.5803], ["O", 0.9619, 0.987, 0.4748], ["O", 0.4357, 0.6002, 0.7398], ["O", 0.3621, 0.3595, 0.9848], ["O", 0.9263, 0.5659, 0.6178], ["O", 0.4606, 0.4316, 0.8471], ["Er", 0.8716, 0.164, 0.8929], ["O", 0.4133, 0.7128, 0.6489], ["O", 0.6267, 0.1196, 0.4447], ["O", 0.9492, 0.2691, 0.6373], ["Al", 0.7649, 0.1108, 0.7161], ["Al", 0.2844, 0.7022, 0.6071], ["Al", 0.793, 0.2447, 0.6182], ["O", 0.3406, 0.645, 0.8242], ["Al", 0.1208, 0.1262, 0.9377], ["Al", 0.9003, 0.3131, 0.6903], ["O", 0.0354, 0.4034, 0.7042]]}, "definitions": "The barrier for holes is the channel's valence edge less the insulator's, and that for electrons is the insulator's conduction edge less the channel's. By our own rule, the glass's valence edge passes over one filled level for every 20 anions, which in oxides usually puts it 0.2 to 0.7 eV under the highest, and with nitrogen can put it further. Its conduction edge passes over up to as many empty levels that are spread over fewer than ten atoms.", "run_times": ["r²SCAN and HSE06 on the channel's crystal in our DFT code (8 atoms): 26 s on 16 vCPUs (Intel Xeon).", "melt, quench and vibrations of the glass with PET-MAD, 6 runs (110 atoms): 2,093 to 2,158 s each on 4 vCPUs (AMD EPYC).", "r²SCAN relaxation of the glass in our DFT code, 6 runs (110 atoms): 193 to 524 s each on 16 vCPUs (AMD EPYC, Intel Xeon).", "levels of the glass in our DFT code, once with HSE06 and twice with dielectric-dependent PBE0, 6 runs (110 atoms): 209 to 415 s each on 16 vCPUs (AMD EPYC, Intel Xeon).", "melt and quench of the insulator on the channel with PET-MAD, 10 runs (229 atoms): 560 to 1,399 s each on 16 vCPUs (AMD EPYC, Intel Xeon).", "r²SCAN relaxation of the stack in our DFT code, 10 runs (229 atoms): 101 to 388 s each on 16 vCPUs (AMD EPYC, Intel Xeon)."]}